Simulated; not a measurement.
{"formula": "PbPo", "space_group": "Fm-3m", "property": "dielectric response", "method": {"name": "r²SCAN perturbation theory for the field, and r²SCAN+rVV10 finite displacements for the vibrations, at 0 K", "program": "dft", "known_error": "In our tests of r²SCAN on salts of Pb or Bi, without spin–orbit coupling, the electronic permittivity was typically 26% too low where it was over 10 (6 crystals), but no tested crystal had Po."}, "notes": ["The indices and the reflectance, at normal incidence, hold well below the gap and above the vibrations, and the polarisability is by Clausius and Mossotti's relation.", "The listed frequencies are harmonic, at Γ and transverse, with each degenerate set given once. Stability away from Γ wasn't calculated.", "The remaining notes are on the crystal's structure and ground state.", "Rough estimates, from structures that learned potentials relaxed, put some other structures of this formula higher, and DFT didn't calculate them.", "Nearly all the compounds of Po from which the hull is built are copies of like elements' compounds, so a missing competing phase is likelier than usual.", "Without spin–orbit coupling, the gap in r²SCAN+rVV10 of a compound of Pb, Bi or Po can be far wider than the real one, as it is in PbTe and Bi₂Te₃.", "With spin–orbit coupling a gap in r²SCAN+rVV10 is usually too narrow, so it needn't be nearer the real one than the gap without."], "caution": "Some of these results are doubtful; see the notes after them.", "values": {"static_permittivity": null, "electronic_permittivity": 35.0, "ionic_permittivity": null, "refractive_index": 5.92, "principal_refractive_indices": [5.917, 5.917, 5.917], "birefringence": 0.0, "reflectance_below_the_gap": 0.505, "electronic_polarisability_Å3_per_formula_unit": 15.9, "static_permittivity_tensor": null, "electronic_permittivity_tensor": [[35.0, 0, 0], [0, 35.0, 0], [0, 0, 35.0]], "born_charges_e": [{"site": "Pb", "mean": 6.69}, {"site": "Po", "mean": -6.69}], "infrared_active_frequencies_cm-1": [19], "permittivity_that_each_adds": null, "other_optical_frequencies_cm-1": [], "highest_polar_longitudinal_frequency_cm-1": 93}, "structure": {"cell": {"a": 6.618}, "sites": [["Pb", "4a", 0, 0, 0], ["Po", "4b", 0.5, 0.5, 0.5]], "relaxed_in": "r²SCAN+rVV10", "starting_structure": "a measured one from the Crystallography Open Database"}, "ground_state": {"method": "r²SCAN+rVV10", "program": "dft", "energy_above_hull_meV_per_atom": 0, "magnetic_order": "none"}, "notes_on_the_results": {"notes": ["The least direct gap is only 0.57 eV in r²SCAN+rVV10, whose gaps are usually too narrow, and spin–orbit coupling is left out, so the electronic permittivity and the figures that follow from it may be far off.", "The static permittivity is too unsure to count as a result. A polar vibration, at 19 cm⁻¹, is too near zero to tell whether the crystal would distort, since for such a vibration a real frequency under 20 cm⁻¹ can't be told from an imaginary one. As calculated, the static permittivity would be 874.", "Spin–orbit coupling closes the gap in r²SCAN+rVV10, so these values, which leave it out, may be far off.", "The structure's symmetry forbids piezoelectricity."]}, "run_times": {"this_property": ["r²SCAN+rVV10 finite-difference Γ-point phonons with their ground state (2 atoms, 8×8×8 k-mesh): 15 s on 4 vCPUs (AMD EPYC 9R45).", "r²SCAN+rVV10 finite-difference Γ-point phonons with their ground state (2 atoms, 13×13×13 k-mesh): 4 s on one H100 GPU.", "r²SCAN DFPT permittivity and Born charges with their ground state (2 atoms, 8×8×8 k-mesh, 12×12×12 non-uniform k-mesh for the field's response in a reduced basis): 85 s on 4 vCPUs (Intel Xeon Platinum 8375C).", "Together these used 6.7 vCPU-minutes and 4 s of an H100."]}}